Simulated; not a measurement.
{"formula": "SrIn2Se2S2", "space_group": "Cccm", "property": "infrared spectrum", "method": {"name": "r²SCAN+rVV10, from the harmonic vibrations at Γ and the Born charges, with the response to a field in r²SCAN", "program": "dft", "known_error": "In our tests of r²SCAN on 200 measured infrared and Raman lines of 41 crystals, half of the frequencies were within 1.6% and nine in ten within 7%, soft ones worst, but no intensity was compared with a measurement."}, "notes": ["By symmetry, the optical modes are 5Ag + 6B1g + 5B2g + 5B3g, seen in Raman spectra alone; 3B1u + 6B2u + 6B3u, seen in infrared spectra alone; and 3Au, seen in neither.", "Only a few kinds of bond are examined in naming a mode's motion, so it may also stretch others.", "The lines are at their harmonic, transverse frequencies. Stability away from Γ wasn't calculated. Intensities are areas, averaged over directions and for a mole of the formula as it's written. A relative one has the largest as 100, and is null where symmetry forbids the line. Brackets give the direction of the field that is absorbed. Only the main shares of the kinetic energy are given.", "The remaining notes are on the crystal's structure and ground state.", "The gap in r²SCAN+rVV10 is typically 20 to 30% too narrow, by our tests."], "values": {"infrared_active_lines": 15, "strongest_line_cm-1": 176, "its_intensity_km_per_mol": 410, "total_intensity_km_per_mol": 1849, "highest_polar_longitudinal_frequency_cm-1": 332, "lines": [{"frequency_cm-1": 48, "symmetry": "B3g", "relative_intensity": null, "raman_active": true, "kinetic_energy": "In 55%, Se 45%"}, {"frequency_cm-1": 51, "symmetry": "B2g", "relative_intensity": null, "raman_active": true, "kinetic_energy": "Se 47%, In 41%"}, {"frequency_cm-1": 52, "symmetry": "B3u (∥ a)", "relative_intensity": 0, "raman_active": false, "kinetic_energy": "In 51%, Se 30%, S 15%"}, {"frequency_cm-1": 52, "symmetry": "B2u (∥ b)", "relative_intensity": 1, "raman_active": false, "kinetic_energy": "In 60%, Se 27%"}, {"frequency_cm-1": 59, "symmetry": "B3g", "relative_intensity": null, "raman_active": true, "kinetic_energy": "Sr 77%, Se 20%"}, {"frequency_cm-1": 66, "symmetry": "Au", "relative_intensity": null, "raman_active": false, "kinetic_energy": "In 60%, Se 38%"}, {"frequency_cm-1": 71, "symmetry": "B3u (∥ a)", "relative_intensity": 2, "raman_active": false, "kinetic_energy": "Sr 55%, In 29%"}, {"frequency_cm-1": 75, "symmetry": "B1g", "relative_intensity": null, "raman_active": true, "kinetic_energy": "In 91%"}, {"frequency_cm-1": 76, "symmetry": "B2g", "relative_intensity": null, "raman_active": true, "kinetic_energy": "Se 38%, Sr 34%, In 28%"}, {"frequency_cm-1": 79, "symmetry": "Ag", "relative_intensity": null, "raman_active": true, "kinetic_energy": "In 91%"}, {"frequency_cm-1": 93, "symmetry": "B1u (∥ c)", "relative_intensity": 4, "raman_active": false, "kinetic_energy": "Sr 71%"}, {"frequency_cm-1": 94, "symmetry": "B2u (∥ b)", "relative_intensity": 0, "raman_active": false, "kinetic_energy": "In 36%, Sr 34%, Se 23%"}, {"frequency_cm-1": 117, "symmetry": "B3g", "relative_intensity": null, "raman_active": true, "kinetic_energy": "Se 70%, Sr 19%"}, {"frequency_cm-1": 119, "symmetry": "B1g", "relative_intensity": null, "raman_active": true, "kinetic_energy": "Sr 97%"}, {"frequency_cm-1": 128, "symmetry": "B3u (∥ a)", "relative_intensity": 6, "raman_active": false, "kinetic_energy": "Se 58%, Sr 24%, In 15%"}, {"frequency_cm-1": 132, "symmetry": "B2g", "relative_intensity": null, "raman_active": true, "kinetic_energy": "Sr 45%, Se 36%"}, {"frequency_cm-1": 137, "symmetry": "B2u (∥ b)", "relative_intensity": 40, "raman_active": false, "kinetic_energy": "Se 47%, Sr 46%"}, {"frequency_cm-1": 139, "symmetry": "Ag", "relative_intensity": null, "raman_active": true, "kinetic_energy": "In 60%, Se 35%"}, {"frequency_cm-1": 141, "symmetry": "B1g", "relative_intensity": null, "raman_active": true, "kinetic_energy": "In 51%, Se 44%"}, {"frequency_cm-1": 158, "symmetry": "B3g", "relative_intensity": null, "raman_active": true, "kinetic_energy": "S 97%"}, {"frequency_cm-1": 160, "symmetry": "B2g", "relative_intensity": null, "raman_active": true, "kinetic_energy": "S 86%"}, {"frequency_cm-1": 174, "symmetry": "Au", "relative_intensity": null, "raman_active": false, "kinetic_energy": "S 80%, Se 16%"}, {"frequency_cm-1": 174, "symmetry": "B3u (∥ a)", "relative_intensity": 55, "raman_active": false, "kinetic_energy": "Se 65%, In 30%", "motion": "stretches In–Se"}, {"frequency_cm-1": 176, "symmetry": "B1u (∥ c)", "relative_intensity": 100, "raman_active": false, "kinetic_energy": "S 76%"}, {"frequency_cm-1": 177, "symmetry": "B3g", "relative_intensity": null, "raman_active": true, "kinetic_energy": "Se 64%, In 34%", "motion": "stretches In–Se"}, {"frequency_cm-1": 185, "symmetry": "B2u (∥ b)", "relative_intensity": 9, "raman_active": false, "kinetic_energy": "Se 70%, In 24%", "motion": "stretches In–Se"}, {"frequency_cm-1": 188, "symmetry": "B2g", "relative_intensity": null, "raman_active": true, "kinetic_energy": "Se 71%, In 25%", "motion": "stretches In–Se"}, {"frequency_cm-1": 208, "symmetry": "B1u (∥ c)", "relative_intensity": 22, "raman_active": false, "kinetic_energy": "Se 60%, In 32%", "motion": "stretches In–Se"}, {"frequency_cm-1": 221, "symmetry": "Ag", "relative_intensity": null, "raman_active": true, "kinetic_energy": "Se 64%, In 28%", "motion": "stretches In–Se"}, {"frequency_cm-1": 225, "symmetry": "B1g", "relative_intensity": null, "raman_active": true, "kinetic_energy": "Se 55%, In 35%", "motion": "stretches In–Se"}, {"frequency_cm-1": 234, "symmetry": "B3u (∥ a)", "relative_intensity": 64, "raman_active": false, "kinetic_energy": "S 85%", "motion": "stretches In–S"}, {"frequency_cm-1": 235, "symmetry": "B2u (∥ b)", "relative_intensity": 23, "raman_active": false, "kinetic_energy": "S 84%", "motion": "stretches In–S"}, {"frequency_cm-1": 241, "symmetry": "Au", "relative_intensity": null, "raman_active": false, "kinetic_energy": "Se 45%, In 36%, S 19%", "motion": "stretches In–Se"}, {"frequency_cm-1": 250, "symmetry": "B1g", "relative_intensity": null, "raman_active": true, "kinetic_energy": "S 91%", "motion": "stretches In–S"}, {"frequency_cm-1": 251, "symmetry": "Ag", "relative_intensity": null, "raman_active": true, "kinetic_energy": "S 92%", "motion": "stretches In–S"}, {"frequency_cm-1": 305, "symmetry": "B3u (∥ a)", "relative_intensity": 67, "raman_active": false, "kinetic_energy": "S 79%, In 21%", "motion": "stretches In–S"}, {"frequency_cm-1": 306, "symmetry": "B2u (∥ b)", "relative_intensity": 57, "raman_active": false, "kinetic_energy": "S 79%, In 21%", "motion": "stretches In–S"}, {"frequency_cm-1": 345, "symmetry": "B1g", "relative_intensity": null, "raman_active": true, "kinetic_energy": "S 86%", "motion": "stretches In–S"}, {"frequency_cm-1": 349, "symmetry": "Ag", "relative_intensity": null, "raman_active": true, "kinetic_energy": "S 85%", "motion": "stretches In–S"}]}, "structure": {"cell": {"a": 6.661, "b": 10.644, "c": 10.784}, "sites": [["Sr", "4a", 0, 0, 0.25], ["In", "8l", 0.0028, 0.2769, 0], ["Se", "8k", 0.25, 0.25, 0.318], ["S", "8l", 0.2146, 0.0763, 0]], "relaxed_in": "r²SCAN+rVV10", "starting_structure": "a calculated one, made by putting other elements into a structure from the Materials Project or the Crystallography Open Database and relaxing it with the learned potential PET-OMat"}, "ground_state": {"method": "r²SCAN+rVV10", "program": "dft", "energy_above_hull_meV_per_atom": 13, "magnetic_order": "none"}, "notes_on_the_results": {"notes": ["The Born charges, as means over directions and each element's atoms, are 2.58 for Sr, 2.84 for In, −1.93 for Se and −2.20 for S. A line's dipole needn't follow from the mean Born charges, since their principal values run from 2.28 to 3.71 for In and from −2.28 to −1.40 for Se."]}, "run_times": {"this_property": ["r²SCAN+rVV10 finite-difference Γ-point phonons with their ground state (14 atoms, 48 k-points): 85 s on 16 vCPUs (AMD EPYC).", "r²SCAN DFPT permittivity and Born charges with their ground state (14 atoms, 48 k-points, further k-points of its own for the field's response): 24 s on 16 vCPUs (AMD EPYC).", "Together these used 29 vCPU-minutes."]}}